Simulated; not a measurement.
{"formula": "Ca2YIn2", "space_group": "P4/mbm", "property": "relaxed structure and formation energy", "method": {"name": "r²SCAN", "program": "dft", "known_error": "On alloys and other crystals with few anions or none in our tests, it missed measured formation enthalpies by 0.05 eV per atom and volumes by 1.5% on average. Its competing phases and elements may have used any of our builds. Put on one zero, their energies agreed within 0.13 meV per atom in nine of ten, but about one magnetic run in fifty ended in another state."}, "notes": ["A learned potential took the relaxation's first steps, and DFT finished it. No distortion of lower symmetry was looked for, except any that an order of spins or orbitals brings, so the crystal may be unstable against one.", "The hull is built from a list of measured and predicted phases of these elements, in the same method. Most of those were relaxed by a learned potential and then loosely by DFT, which in a few left the potential's cell as it was.", "In our tests the cohesive energies of 22 transition metals missed by 0.4 eV per atom on average, and a compound carries its elements' errors in proportion.", "The states at the Fermi level are averaged over about 0.1 eV.", "The formation energy is relative to fcc Ca, hcp Y (ferromagnetic in r²SCAN, unlike the real metal; the moments lower that metal by about 40 meV per Y atom) and tetragonal In.", "Our list of phases has no other structure of this formula, so none was compared."], "caution": "Some of these results are doubtful; see the notes after them.", "structure": {"cell": {"a": 8.628, "c": 4.106}, "sites": [["Ca", "4g", 0.1699, 0.6699, 0], ["Y", "2b", 0, 0, 0.5], ["In", "4h", 0.3718, 0.8718, 0.5]], "relaxed_in": "r²SCAN", "before_relaxation": {"source": "a calculated one from the Alexandria database", "space_group": "P4/mbm", "cell": {"a": 8.662, "c": 4.086}, "sites": [["Ca", "4g", 0.1699, 0.6699, 0], ["Y", "2b", 0, 0, 0.5], ["In", "4h", 0.3705, 0.8705, 0.5]]}}, "values": {"formation_energy_eV_per_atom": -0.443, "energy_above_hull_meV_per_atom": 99, "cohesive_energy_eV_per_atom": 3.06, "band_gap_eV": 0.0, "states_at_fermi_level_per_eV_per_atom": 0.49, "unenhanced_sommerfeld_coefficient_mJ_per_K2_per_mol_of_atoms": 1.14, "density_g_per_cm3": 4.33, "volume_Å3_per_atom": 30.57, "magnetic_order": "ferromagnetic", "kind_of_order_is_decided_in_this_method": false, "net_moment_μB_per_formula_unit": 0.69, "dimensions_of_bonding": 3, "is_polar": false, "nearest_neighbours_Å": {"In–In": 3.13, "Ca–In": 3.21, "Y–In": 3.39}, "neighbours": {"Ca": "6 In (2 at 3.21 and 4 at 3.31 Å) and 4 Y at 3.80 Å", "Y": "4 In at 3.39 Å, 8 Ca at 3.80 Å and 2 Y at 4.11 Å", "In": "1 In at 3.13 Å, 6 Ca (2 at 3.21 and 4 at 3.31 Å) and 2 Y at 3.39 Å"}, "lowest_mixture_of_other_formulas": [{"formula": "CaYIn", "space_group": "P6_3/mmc", "share_of_atoms": 0.6, "formation_energy_eV_per_atom": -0.513, "structure_is_from": "OQMD"}, {"formula": "CaIn", "space_group": "I4/mmm", "share_of_atoms": 0.4, "formation_energy_eV_per_atom": -0.586, "structure_is_from": "the Materials Project"}], "energy_above_that_mixture_meV_per_atom": 99}, "notes_on_the_results": {"notes": ["The magnetic order is undecided, since the lowest states are too close to rank with confidence. DFT often gives a metal weak moments that the real one lacks, so this one's may not be real."]}, "run_times": {"relaxation_and_ground_state": ["The learned potential PET-MAD, first guess at the structure, which DFT may not use (10 atoms): 8 s on 4 vCPUs (AMD EPYC).", "r²SCAN single point, 8 runs (10 atoms): from 12 s (108 k-points, light settings) to 54 s (128 k-points, spin-polarised, light settings) on 4 vCPUs (Intel Xeon), summing to 4.1 min.", "r²SCAN single point, 10 runs (spin-polarised): from 12 s (20 atoms, 54 k-points, light settings) to 2.8 min (40 atoms, 32 k-points, light settings) on 16 vCPUs, summing to 6.8 min.", "r²SCAN relaxation (10 atoms, 126 k-points, spin-polarised, 4 steps): 16 s on 16 vCPUs (Intel Xeon).", "r²SCAN single point with band energies, 2 runs (10 atoms, 288 k-points, bands at 103 k-points, spin-polarised): 16 to 40 s each on 16 vCPUs.", "Together these used 2.4 vCPU-hours."]}}